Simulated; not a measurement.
{"formula": "AgZnF3", "space_group": "P4/mbm", "property": "electric field gradients and quadrupole couplings", "method": {"name": "r²SCAN", "program": "dft", "known_error": "In our tests on 74 crystals, 83 quadrupole couplings of various elements lay typically 10% from the measured ones, and within 25% four times in five, though small ones can be far off."}, "notes": ["The gradients are for atoms at rest. Vzz is the tensor's principal value of largest size. A coupling is the size of eQVzz/h, for the isotope's tabulated quadrupole moment Q (Stone, IAEA, INDC(NDS)-0833, 2021). A site's number counts its element's sites in the structure's order.", "The remaining notes are on the crystal's structure and ground state.", "r²SCAN puts Cu's and Ag's filled d levels too high, so such a compound's gap is typically 1 to 2 eV too narrow, and can close."], "structure": {"cell": {"a": 5.537, "c": 4.037}, "sites": [["Ag", "2c", 0, 0.5, 0.5], ["Zn", "2a", 0, 0, 0], ["F", "2b", 0, 0, 0.5], ["F", "4g", 0.1852, 0.6852, 0]], "relaxed_in": "r²SCAN", "starting_structure": "a calculated one from the Alexandria database"}, "values": {"sites": {"Ag": {"Vzz_1e21_V_per_m2": 7.15, "asymmetry": 0.4}, "Zn": {"Vzz_1e21_V_per_m2": -0.039, "asymmetry": 0.0, "Vzz_axis": "along c (towards a neighbouring F)", "isotope": "67Zn", "quadrupole_coupling_size_MHz": 0.115, "highest_NQR_line_MHz": 0.034}, "F1": {"Vzz_1e21_V_per_m2": 7.66, "asymmetry": 0.0}, "F2": {"Vzz_1e21_V_per_m2": 6.51, "asymmetry": 0.27}}}, "ground_state": {"method": "r²SCAN", "program": "dft", "energy_above_hull_meV_per_atom": 0, "magnetic_order": "none"}, "run_times": {"this_property": ["r²SCAN single point with electric field gradients (10 atoms, 300 k-points): 9 s on 4 vCPUs (AMD EPYC)."]}}